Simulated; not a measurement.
{"formula": "Mg2ZrNb3N6", "space_group": "C2/m", "property": "electric field gradients and quadrupole couplings", "method": {"name": "r²SCAN", "program": "dft", "known_error": "In our tests on 74 crystals, 83 quadrupole couplings of various elements lay typically 10% from the measured ones, and within 25% four times in five, though small ones can be far off."}, "notes": ["The gradients are for atoms at rest. Vzz is the tensor's principal value of largest size. A coupling is the size of eQVzz/h, for the isotope's tabulated quadrupole moment Q (Stone, IAEA, INDC(NDS)-0833, 2021). A site's number counts its element's sites in the structure's order."], "caution": "Some of these results are doubtful; see the notes after them.", "structure": {"cell": {"a": 5.349, "b": 9.266, "c": 5.481, "beta": 108.62}, "sites": [["Mg", "4g", 0, 0.335, 0], ["Zr", "2a", 0, 0, 0], ["Nb", "2d", 0, 0.5, 0.5], ["Nb", "4h", 0, 0.1817, 0.5], ["N", "4i", 0.2512, 0, 0.7379], ["N", "8j", 0.2499, 0.3303, 0.7553]], "relaxed_in": "r²SCAN", "starting_structure": "a calculated one from the Alexandria database"}, "values": {"sites": {"Mg": {"Vzz_1e21_V_per_m2": -0.24, "asymmetry": 0.14, "isotope": "25Mg", "quadrupole_coupling_size_MHz": 1.18, "highest_NQR_line_MHz": 0.352}, "Zr": {"Vzz_1e21_V_per_m2": 2.5, "asymmetry": 0.56, "isotope": "91Zr", "quadrupole_coupling_size_MHz": 10.6, "highest_NQR_line_MHz": 3.02}, "Nb1": {"Vzz_1e21_V_per_m2": -2.48, "asymmetry": 0.63, "Vzz_axis": "at 41° to its shortest bond (to N)", "isotope": "93Nb", "quadrupole_coupling_size_MHz": 19.2, "highest_NQR_line_MHz": 3.1}, "Nb2": {"Vzz_1e21_V_per_m2": -3.81, "asymmetry": 0.31, "Vzz_axis": "at 44° to its shortest bond (to N)", "isotope": "93Nb", "quadrupole_coupling_size_MHz": 29.5, "highest_NQR_line_MHz": 4.88}, "N1": {"Vzz_1e21_V_per_m2": -1.38, "asymmetry": 0.45, "isotope": "14N", "quadrupole_coupling_size_MHz": 0.683, "highest_NQR_line_MHz": 0.588}, "N2": {"Vzz_1e21_V_per_m2": -1.84, "asymmetry": 0.14, "isotope": "14N", "quadrupole_coupling_size_MHz": 0.908, "highest_NQR_line_MHz": 0.713}}}, "ground_state": {"method": "r²SCAN", "program": "dft", "energy_above_hull_meV_per_atom": 94, "magnetic_order": "none"}, "notes_on_the_results": {"notes": ["By Löwdin's projections, Nb1's d orbitals hold 3.82 electrons, and dxy + dx²−y² − (dxz + dyz)/2 − dz² is +0.07, with z along the axis of Vzz; Nb2's d orbitals hold 3.82 electrons, and dxy + dx²−y² − (dxz + dyz)/2 − dz² is −0.06, with z along the axis of Vzz. These counts move charge from anions to cations, so they compare only between sites with like neighbours, and to about 0.03 electron. A positive imbalance makes Vzz more positive, but uneven p orbitals, which aren't counted, often outweigh it.", "At Mg, Zr, N1 and N2, a coarser mesh of k-points may change the gradient by up to a quarter, or by 0.04 × 10²¹ V/m² where it is small."]}, "run_times": {"this_property": ["r²SCAN single point with electric field gradients, 2 runs (12 atoms): 6 s (9×9×9 k-mesh) and 18 s (1,470 k-points) on 16 vCPUs (AMD EPYC).", "r²SCAN single point (12 atoms, 9×9×9 k-mesh): 24 s on 16 vCPUs (Intel Xeon).", "Together these used 13 vCPU-minutes."]}}